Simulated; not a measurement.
{"formula": "SnTeO4", "space_group": "Pnc2", "property": "piezoelectric response", "method": {"name": "r²SCAN, from the Berry phases and stresses of strained cells, the Born charges and the vibrations at Γ, at 0 K", "program": "dft", "known_error": "In our tests of r²SCAN on three crystals like wurtzite, d₃₃ was 2 to 20% from the measured one, and a soft crystal's coefficients, or those whose electrons' and atoms' parts largely cancel, can be much further off."}, "notes": ["The values leave out spin–orbit coupling.", "The remaining notes are on the crystal's structure and ground state.", "The gap in r²SCAN is typically 20 to 30% too narrow, by our tests."], "structure": {"cell": {"a": 5.33, "b": 5.251, "c": 5.706}, "sites": [["Sn", "2a", 0, 0, 0], ["Te", "2b", 0.5, 0, 0.3331], ["O", "4c", 0.165, 0.2403, 0.2724], ["O", "4c", 0.3206, 0.6827, 0.5883]], "relaxed_in": "r²SCAN", "starting_structure": "a calculated one from the Alexandria database"}, "values": {"largest_longitudinal_e_C_per_m2": null, "largest_longitudinal_d_pC_per_N": null, "largest_shear_d_pC_per_N": null, "size_of_hydrostatic_d_pC_per_N": null, "largest_longitudinal_g_mV_m_per_N": null, "largest_thickness_coupling_k2_percent": null, "largest_shear_thickness_coupling_k2_percent": null, "largest_clamped_film_e31f_C_per_m2": null, "largest_harvesting_figure_GPa": null, "e_C_per_m2": null, "d_pC_per_N": null}, "ground_state": {"method": "r²SCAN", "program": "dft", "energy_above_hull_meV_per_atom": 119, "magnetic_order": "none"}, "notes_on_the_results": {"notes": ["No reliable coefficients were found. A vibration at Γ is imaginary, at 99i cm⁻¹, so in r²SCAN the crystal would distort, unless zero-point motion or heat holds it. The response to a strain is given only at a minimum. That vibration's kinetic energy is 65% O, 19% Te and 16% Sn. Moving the atoms along the vibration at 99i cm⁻¹ would lower the space group to Pc."]}, "run_times": {"this_property": ["r²SCAN DFPT Γ-point phonons, permittivity and Born charges with their ground state (12 atoms, 96 k-points, further k-points of its own for the field's response): 67 s on 16 vCPUs (Intel Xeon)."]}}